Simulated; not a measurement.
{"material": "amorphous SiO₂/largely crystalline HfO₂ with an oxide layer of 75% Be and 25% Sc", "family": "dipole layers between amorphous silica and largely crystalline hafnia", "design": {"dopant": "Sc", "codopant": "Be", "share": 75}, "added_cations_1e14_per_cm2": {"Be": 5.44, "Sc": 1.81}, "method": "Learned potentials made this structure. NEP89 quenched the two films, and PET-MAD relaxed them, and then, with every mass set to 25 u, melted the middle of the stack at 5000 K, held it at 3200 K for 4.5 ps, cooled it to 1400 K in 9 ps and then to 100 K, and relaxed it. r²SCAN at 500 eV (PAW, Γ point, dipole correction) then relaxed it for up to 12 steps, towards 0.12 eV/Å. Atoms tagged 0 stayed where the potentials put them, and those tagged 2 moved as one body. The undoped stacks' and crystalline oxides' values were calculated beforehand in the DFT code, with the same PAW files. A threshold shift is the vacuum step of a blank, which is the same stack with a layer of HfO₂, less this stack's.", "check_against_measurements": "This method missed its check: for six elements, differences between mean shifts were 0.32 V off, where 0.25 was allowed and predicting no change gives 0.44. That supports a large change's direction, and not its size. The other quantities are unchecked. No measured shift was compared for Be. Measured with Sc alone, in other stacks: −0.05 V for a whole film of its oxide, with fixed charge taken out (Adachi et al., ECS Transactions 11(4), 157, 2007).", "limits": "There is no silicon channel, gate metal or fixed charge, and the layer was put at the interface by hand. The potentials have no explicit long-range electrostatics. PET-MAD's energies favour large dipoles more than r²SCAN's do, so it probably exaggerates differences between layers. The slab's free faces can set its gap. The melt's height is fixed by an assumed volume for each oxide, which the added thickness mostly repeats.", "note": "This is one small glass. Its step scatters from glass to glass by 0.6 to 1.2 V, depending on the layer, so only the mean of many is a prediction. A state's shares are as the DFT code divides it among the atoms, and another division would give other shares.", "zero_of_the_shifts": "The blank only adds HfO₂ to HfO₂, which should shift nothing, yet its vacuum step lies 0.26 ± 0.05 V from that of the stack with no layer, for an unknown cause. So the zero of these shifts is unsure by about that much, and those from the blank were mostly more negative than the measured ones.", "threshold_shift_of_all_cells_V": {"mean": 0.051, "standard_error": 0.065, "cells": 128, "mean_from_the_stack_with_no_layer": 0.316}, "r2SCAN": {"vacuum_step_hafnia_less_silica_eV": -0.725, "slab_gap_eV": 4.13, "highest_filled_state_shares": {"O": 0.96, "Si": 0.0, "Hf": 0.04, "Be": 0.0, "Sc": 0.0}, "lowest_empty_state_shares": {"O": 0.48, "Si": 0.03, "Hf": 0.44, "Be": 0.01, "Sc": 0.04}, "threshold_shift_V": -1.116, "largest_force_left_eV_per_angstrom": 0.119, "dopants": {"Be": {"effective_coordination_number": 2.99, "oxygen_bond_angstrom": 1.575, "share_of_its_oxygens_on_Si": 0.67, "share_of_its_oxygens_on_Hf": 0.33}, "Sc": {"effective_coordination_number": 4.11, "oxygen_bond_angstrom": 2.019, "share_of_its_oxygens_on_Si": 0.5, "share_of_its_oxygens_on_Hf": 0.62}}, "Si_O_Si_bridges": 38, "oxygens_on_one_Si": 20, "O_O_bonds": 0}, "structure_from_the_learned_potentials": {"cell_angstrom": [10.5, 10.5, 28.0], "elements": "O Si O Si O O Si Si O Si O Si O O O O Si O O O O Si Si O O O Si O O O O O Si O O O O Si O O O O Si O O Si Si Si O O O Si O O Si O O O O O O Si Si O O O O O Si Si Si Si O Hf O O Hf O O O Hf Hf O O O Hf O Hf O Hf O O Hf O O O O Hf O O O O O Hf Hf O O Hf Hf O O Hf Hf O Hf O O Hf O O O O O O O O Hf O Hf O Hf O O O O O O Hf O O O Hf Hf Hf O Be O Be O O Be Be Sc Be O O Sc Be O O O", "tags": "00111000011111000101011110011001010101110110101111110011011000000000001111222222211212111121222212111111212122222222212111122221112212121111211111111111111111111", "positions_angstrom": [[10.264, 2.8, 5.433], [2.263, 7.018, 6.978], [4.634, 5.181, 12.81], [5.57, 10.317, 14.53], [4.053, 9.02, 9.932], [3.798, 2.827, 8.222], [10.419, 5.594, 7.473], [8.931, 3.667, 5.942], [3.517, 6.931, 5.974], [6.726, 8.928, 12.213], [4.625, 1.171, 10.135], [3.774, 2.538, 9.822], [7.146, 0.225, 14.619], [7.582, 5.389, 15.566], [2.628, 7.058, 8.558], [5.298, 7.05, 7.798], [6.586, 6.3, 8.391], [8.201, 9.211, 12.872], [7.691, 7.498, 8.456], [8.896, 6.553, 10.603], [1.378, 5.684, 6.794], [1.773, 2.978, 11.991], [7.167, 6.865, 16.18], [9.149, 2.378, 9.863], [0.188, 0.375, 10.89], [4.754, 1.205, 6.281], [3.985, 2.627, 6.618], [6.415, 9.747, 10.823], [2.555, 2.52, 13.341], [5.816, 10.239, 8.252], [1.142, 0.468, 6.063], [5.485, 9.346, 13.215], [9.658, 3.0, 8.503], [3.565, 3.604, 15.421], [2.437, 2.69, 6.07], [2.121, 4.635, 11.794], [10.167, 6.987, 8.25], [7.41, 6.09, 11.157], [4.294, 3.941, 10.497], [4.452, 1.062, 14.377], [7.506, 3.908, 5.156], [1.521, 8.448, 10.521], [5.222, 10.168, 9.794], [3.308, 9.922, 7.373], [0.197, 2.907, 12.368], [5.055, 7.336, 6.211], [0.474, 9.642, 9.954], [9.071, 7.521, 9.278], [6.432, 5.772, 9.896], [9.681, 1.207, 14.518], [9.496, 8.96, 9.78], [3.762, 5.122, 11.487], [1.452, 8.335, 6.469], [1.031, 9.946, 8.47], [2.942, 7.833, 9.952], [2.329, 2.326, 10.611], [5.306, 8.948, 5.988], [3.436, 6.614, 10.923], [6.701, 7.318, 11.984], [5.923, 6.235, 5.346], [10.247, 4.506, 8.655], [1.723, 9.815, 7.048], [6.281, 4.722, 5.917], [6.855, 5.044, 7.406], [4.933, 3.802, 5.989], [8.547, 2.899, 7.325], [9.44, 5.187, 6.252], [0.447, 2.175, 7.918], [0.943, 2.064, 6.348], [4.836, 10.209, 6.946], [1.367, 9.031, 14.229], [9.47, 2.333, 13.337], [0.832, 3.216, 15.531], [0.837, 6.234, 12.795], [0.635, 6.474, 22.781], [0.63, 8.915, 22.843], [9.384, 2.528, 22.42], [2.38, 6.523, 20.822], [4.13, 6.472, 22.779], [2.382, 1.275, 20.838], [2.38, 7.769, 22.411], [0.966, 9.326, 17.528], [2.014, 10.397, 13.74], [9.381, 9.248, 21.029], [5.693, 3.279, 17.542], [5.883, 2.527, 22.42], [2.92, 6.114, 16.825], [6.057, 1.367, 18.662], [7.505, 4.835, 12.102], [10.483, 1.68, 16.418], [5.878, 6.527, 20.822], [1.307, 5.098, 14.265], [0.634, 5.11, 21.304], [2.381, 3.993, 21.023], [7.632, 8.916, 22.844], [0.632, 3.672, 22.839], [2.97, 8.353, 18.149], [9.381, 7.771, 22.413], [9.612, 10.161, 16.966], [0.535, 5.197, 19.19], [6.008, 3.2, 14.553], [8.615, 1.364, 12.341], [3.884, 5.391, 19.121], [9.246, 3.287, 18.986], [4.132, 10.362, 21.32], [0.985, 10.325, 19.201], [9.384, 6.523, 20.825], [9.93, 4.853, 15.29], [7.633, 10.363, 21.323], [5.883, 3.998, 21.025], [7.633, 1.23, 22.797], [2.382, 2.525, 22.421], [0.632, 10.362, 21.321], [9.385, 3.993, 21.021], [7.635, 5.11, 21.302], [0.635, 1.228, 22.797], [4.13, 8.914, 22.841], [9.302, 6.556, 18.602], [4.133, 1.228, 22.796], [4.149, 0.614, 19.003], [7.012, 1.224, 16.822], [7.086, 10.102, 18.694], [10.29, 8.959, 14.462], [5.883, 9.252, 21.033], [7.635, 3.672, 22.835], [5.882, 1.279, 20.838], [5.881, 7.77, 22.411], [2.085, 8.658, 15.707], [4.041, 4.372, 17.307], [5.22, 9.479, 15.911], [4.131, 5.109, 21.304], [2.381, 9.248, 21.03], [8.128, 5.026, 19.091], [9.383, 1.274, 20.839], [0.463, 7.749, 18.635], [7.63, 6.475, 22.775], [0.309, 2.206, 18.398], [2.178, 6.45, 18.75], [2.839, 3.158, 18.105], [1.718, 0.662, 16.838], [4.131, 3.671, 22.837], [7.64, 9.806, 16.791], [3.845, 7.936, 16.458], [2.294, 1.409, 18.732], [7.737, 7.506, 17.606], [4.588, 2.666, 14.719], [9.089, 3.288, 16.838], [9.007, 8.142, 14.103], [1.823, 7.784, 13.266], [9.648, 6.487, 13.757], [8.362, 0.198, 13.521], [9.47, 1.332, 10.907], [6.415, 4.896, 13.67], [2.138, 3.689, 14.759], [8.791, 3.589, 14.094], [7.78, 8.066, 15.237], [7.159, 3.12, 16.175], [2.948, 1.03, 13.801], [5.53, 6.738, 16.255], [7.64, 2.359, 19.266], [9.986, 6.013, 16.826]]}, "structure_after_r2SCAN": {"cell_angstrom": [10.5, 10.5, 28.0], "elements": "O Si O Si O O Si Si O Si O Si O O O O Si O O O O Si Si O O O Si O O O O O Si O O O O Si O O O O Si O O Si Si Si O O O Si O O Si O O O O O O Si Si O O O O O Si Si Si Si O Hf O O Hf O O O Hf Hf O O O Hf O Hf O Hf O O Hf O O O O Hf O O O O O Hf Hf O O Hf Hf O O Hf Hf O Hf O O Hf O O O O O O O O Hf O Hf O Hf O O O O O O Hf O O O Hf Hf Hf O Be O Be O O Be Be Sc Be O O Sc Be O O O", "tags": "00111000011111000101011110011001010101110110101111110011011000000000001111222222211212111121222212111111212122222222212111122221112212121111211111111111111111111", "positions_angstrom": [[10.264, 2.8, 5.433], [2.263, 7.018, 6.978], [4.695, 5.335, 12.75], [5.874, 10.593, 14.481], [3.992, 9.131, 9.895], [3.798, 2.827, 8.222], [10.419, 5.594, 7.473], [8.931, 3.667, 5.942], [3.517, 6.931, 5.974], [6.789, 9.0, 12.168], [4.725, 1.236, 10.137], [3.876, 2.595, 9.82], [7.448, 0.476, 14.437], [8.056, 5.693, 15.465], [2.628, 7.058, 8.558], [5.298, 7.05, 7.798], [6.586, 6.3, 8.391], [8.307, 9.342, 12.618], [7.691, 7.498, 8.456], [8.884, 6.616, 10.598], [1.378, 5.684, 6.794], [1.967, 3.143, 11.973], [7.617, 7.184, 15.996], [9.188, 2.382, 9.875], [0.292, 0.393, 10.887], [4.754, 1.205, 6.281], [3.985, 2.627, 6.618], [6.402, 9.733, 10.765], [2.838, 2.814, 13.304], [5.816, 10.239, 8.252], [1.142, 0.468, 6.063], [5.661, 9.523, 13.246], [9.658, 3.0, 8.503], [3.994, 3.954, 15.326], [2.437, 2.69, 6.07], [2.255, 4.775, 11.649], [10.167, 6.987, 8.25], [7.433, 6.153, 11.191], [4.428, 4.014, 10.434], [4.812, 1.382, 14.323], [7.506, 3.908, 5.156], [1.493, 8.399, 10.525], [5.22, 10.216, 9.779], [3.308, 9.922, 7.373], [0.411, 3.023, 12.309], [5.055, 7.336, 6.211], [0.476, 9.647, 9.952], [9.071, 7.547, 9.27], [6.448, 5.819, 9.926], [10.271, 1.518, 14.601], [9.498, 8.996, 9.75], [3.895, 5.214, 11.397], [1.452, 8.335, 6.469], [1.031, 9.946, 8.47], [2.953, 7.894, 9.913], [2.459, 2.399, 10.622], [5.306, 8.948, 5.988], [3.524, 6.723, 10.887], [6.701, 7.38, 12.04], [5.923, 6.235, 5.346], [10.247, 4.506, 8.655], [1.723, 9.815, 7.048], [6.281, 4.722, 5.917], [6.855, 5.044, 7.406], [4.933, 3.802, 5.989], [8.547, 2.899, 7.325], [9.44, 5.187, 6.252], [0.447, 2.175, 7.918], [0.943, 2.064, 6.348], [4.836, 10.209, 6.946], [1.77, 9.337, 14.03], [9.797, 2.475, 13.402], [1.31, 3.645, 15.538], [1.287, 6.564, 12.648], [1.154, 6.898, 22.659], [1.148, 9.339, 22.72], [9.903, 2.952, 22.297], [2.899, 6.947, 20.7], [4.649, 6.896, 22.657], [2.9, 1.699, 20.716], [2.899, 8.193, 22.289], [1.471, 9.697, 17.437], [2.458, 10.679, 13.536], [9.9, 9.672, 20.907], [6.184, 3.563, 17.378], [6.402, 2.951, 22.298], [3.391, 6.423, 16.693], [6.586, 1.728, 18.52], [7.543, 4.988, 12.238], [11.011, 2.083, 16.394], [6.397, 6.951, 20.699], [1.722, 5.412, 14.114], [1.152, 5.534, 21.182], [2.9, 4.417, 20.9], [8.151, 9.34, 22.722], [1.151, 4.096, 22.716], [3.451, 8.692, 17.941], [9.9, 8.195, 22.29], [10.128, 10.442, 16.873], [1.027, 5.596, 19.056], [6.375, 3.557, 14.494], [8.91, 1.51, 12.416], [4.409, 5.782, 18.981], [9.754, 3.659, 18.902], [4.65, 10.786, 21.198], [1.506, 10.703, 19.096], [9.903, 6.947, 20.703], [10.339, 5.173, 15.17], [8.152, 10.787, 21.2], [6.402, 4.422, 20.903], [8.152, 1.654, 22.675], [2.901, 2.949, 22.298], [1.15, 10.786, 21.199], [9.904, 4.417, 20.898], [8.154, 5.534, 21.179], [1.154, 1.652, 22.675], [4.649, 9.338, 22.718], [9.772, 6.94, 18.452], [4.652, 1.652, 22.674], [4.683, 0.973, 18.911], [7.552, 1.519, 16.658], [7.644, 10.46, 18.593], [10.677, 9.266, 14.068], [6.402, 9.676, 20.91], [8.154, 4.096, 22.713], [6.401, 1.703, 20.716], [6.4, 8.194, 22.289], [2.425, 9.002, 15.554], [4.552, 4.702, 17.216], [5.583, 9.806, 15.883], [4.65, 5.533, 21.181], [2.9, 9.672, 20.907], [8.635, 5.42, 18.991], [9.901, 1.698, 20.717], [0.948, 8.109, 18.499], [8.149, 6.899, 22.653], [0.85, 2.6, 18.379], [2.674, 6.815, 18.628], [3.343, 3.536, 18.035], [2.245, 1.041, 16.745], [4.65, 4.095, 22.714], [8.17, 10.119, 16.708], [4.21, 8.232, 16.219], [2.835, 1.769, 18.631], [8.107, 7.825, 17.452], [4.997, 2.967, 14.683], [9.569, 3.649, 16.79], [9.46, 8.319, 13.944], [2.351, 8.044, 13.196], [10.065, 6.766, 13.576], [8.405, 0.268, 13.222], [9.668, 1.442, 10.953], [6.416, 5.356, 13.757], [2.562, 4.063, 14.679], [9.167, 3.764, 14.14], [8.295, 8.372, 15.09], [7.693, 3.411, 15.977], [3.315, 1.356, 13.733], [5.969, 7.034, 15.823], [8.145, 2.719, 19.14], [10.422, 6.38, 16.675]]}, "run_times": ["melt and quench of 2 cells with the learned potential PET-MAD, 64 runs (161 atoms): 1,920 to 4,810 s each on 4 vCPUs (AMD EPYC, Intel Xeon).", "r²SCAN relaxation, 128 runs (161 atoms): 111 to 1,269 s each on 16 vCPUs (AMD EPYC, Intel Xeon).", "HSE06 single point, 4 runs (161 atoms): 605 to 812 s each on 16 vCPUs (AMD EPYC, Intel Xeon)."]}